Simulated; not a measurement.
{"subject": "Diffusion of one Al adatom on Mo(110) under 3% of biaxial compression", "series": ["Adatoms on Mo(110) under 3% of biaxial compression, in which the adatom changes", "Al adatoms on Mo(110), under strain, in which the biaxial strain changes"], "substrate": "The cell has Mo₆₄ and one adatom, in 10.56 × 10.56 Å at 109°, and is 22.2 Å high. It was cut from the bcc crystal (a = 3.143 Å in r²SCAN+rVV10), with close-packed rows along x, and its lowest 32 atoms are held. The clean slab was relaxed in each semilocal method, also from one random shake, which found nothing lower by over 0.02 eV. No other reconstruction was tried, whatever the real face does.", "method": {"r²SCAN+rVV10": "Plane-wave PAW in the DFT code, with a cutoff of 450 eV (the middle of a smooth one), 3 × 3 k-points centred on Γ, Gaussian smearing of 0.15 eV extrapolated to zero, and a dipole correction. Sites and saddles were run without spin, unless a test of each found a lower magnetic state. Each site and saddle is converged to 0.03 eV/Å on DFT's own forces, and each saddle's DFT curvature along its path is negative or nearly zero, unless a doubt says otherwise. Forces had an SCF tolerance of 1e-6 eV an atom, which is looser than the default. Each energy had the default, and the program's search for lower electronic states.", "PBEsol": "Converged in the same way at its own lattice constant (-0.4%), with a cutoff of 420 eV. Its points began at r²SCAN+rVV10's, and it had no search of its own for other sites or paths.", "RPBE": "Converged in the same way at its own lattice constant (+1.0%), with a cutoff of 420 eV. Its points began at r²SCAN+rVV10's, and it had no search of its own for other sites or paths.", "search": "The learned potential PET-MAD-S v1.6.0 and then PET-OMat-S v1.0.0, corrected to this case's 11 r²SCAN+rVV10 points, proposed the structures. From 6 unlike places it found 1 site and traced 2 paths between sites, and 2 exchanges with one surface atom, of which DFT followed the lowest if it came within about 0.6 eV of the hops. Every energy here is DFT's, but which sites a saddle joins, and the stability of each point in other directions, rest on that corrected potential. An exchange that DFT didn't follow can still end far below the adatom's lowest site.", "left_out": "The energies have no zero-point or thermal part, and no spin–orbit coupling. The cell is neutral, and the surface has no defects but those named."}, "known_errors": ["No measurement on a strained, capped, alloyed or partly covered metal was compared. Against 87 measured barriers on flat faces, mostly of metals, r²SCAN+rVV10's median error is 26% (0.08 eV), more often too high than too low, which misses our mark of 20%. Between cases that share an adatom or a substrate and differ by over 0.1 eV, it has the right order in 169 of 186 pairs, with a mean error of 47% of the mean difference. The measurements have errors too, and those of different laboratories sometimes differ severalfold. On the 67 that all three have, the median errors are 25% in r²SCAN+rVV10, 26% in PBEsol and 19% in RPBE.", "Against 26 measured adsorption energies of metal atoms, nearly all on metals, r²SCAN+rVV10's median error is 26% (0.53 eV; always guessing the measured median gives 15%), and it binds too strongly in 21. That misses our mark of 10%.", "A harder search from other starts, begun on another potential, was made for 24 random cases of this sort. It changed none of 31 barriers by over 0.03 eV, and 2 more had a value in only one of the searches. Rearranged structures are only met by chance, and it met one over 0.1 eV below the usual search's lowest in 1 of those cases. In one its lowest site was 1.6 eV (20%) higher.", "In 15 random cases on flat metals, two more layers with a finer k-mesh and more vacuum changed barriers by a mean of 0.01 eV (2% of their mean size) and at most 0.03 eV, and adsorption energies by a mean of 0.04 eV (1% or less of their mean size) and at most 0.14 eV. In 1 case the larger cell gave no barrier. In one more the two cells' lowest sites were unlike structures, 2.8 eV apart.", "In 11 random cases on flat metals, a wider cell changed barriers by a mean of 0.01 eV (3% of their mean size) and at most 0.07 eV, and adsorption energies by a mean of 0.04 eV (1% of their mean size) and at most 0.11 eV. In one more the two cells' lowest sites were unlike structures, 1.1 eV apart."], "meanings": "An adsorption energy is from the clean slab and the free atom, and is negative where the atom binds. A barrier for hopping is the highest saddle on the lowest route that was found from the adatom's lowest site to a copy of it, less that site's energy. A structure counts as rearranged, and not as a site, if an atom of the slab has left its place, or if the adatom lies over 2 Å below where it would touch the slab from above (by covalent radii).", "energies_eV": {"barrier for hopping, in the easiest direction": {"r²SCAN+rVV10": 0.491, "PBEsol": 0.458, "RPBE": 0.437}, "adsorption energy": {"r²SCAN+rVV10": -4.123, "PBEsol": -4.155, "RPBE": -3.476}}, "agreement_between_methods": ["The barrier for hopping spans 0.054 eV among these 3 methods, or 12% of their mean size.", "The adsorption energy spans 0.679 eV among these 3 methods, or 17% of their mean size.", "They agree on the sign of each energy that more than one of them gives."], "rates_per_second": {"about": "At 25, 100, 250 and 400 °C, for crossing one copy of that saddle from the site that its barrier counts from, by transition-state theory with no tunnelling or recrossing. Every method takes r²SCAN+rVV10's prefactors, which treat the adatom alone, on a held slab, as a quantum harmonic oscillator. The prefactors haven't been checked against measurements, and an error of 0.1 eV in a barrier changes a rate 49-fold at 25 °C and 5.6-fold at 400 °C.", "hopping, in the easiest direction": {"prefactor": "4.8e12, 4.8e12, 4.7e12, 4.7e12 (from vibrations of 3.9, 6.1 and 9.1 THz at the site, and 5.4 and 8.7 THz across the saddle)", "r²SCAN+rVV10": "2.4e4, 1.1e6, 8.8e7, 9.9e8", "PBEsol": "8.7e4, 3.1e6, 1.8e8, 1.7e9", "RPBE": "2.0e5, 6.0e6, 2.9e8, 2.5e9", "fastest_over_slowest": "8.2, 5.4, 3.3, 2.5"}}, "routes_in_r²SCAN+rVV10": {"barrier for hopping, in the easiest direction": "Routes of this height span the whole plane. On the corrected potential one of them has 1 move, of 2.6 Å, and advances by (-2.6, 0.0) Å."}, "sites_and_saddles_in_r²SCAN+rVV10": {"lowest site": {"place": "a long bridge (the lattice's own site)", "nearest_neighbours_A": "2 Mo at 2.55, 2 Mo at 2.85", "height_over_the_clean_slab's_outermost_atom_A": 1.99, "most_displaced_atom_of_the_slab": "Mo, by 0.10 Å", "adatom's_Bader_charge_e": 0.62, "adatom's_Hirshfeld_moment_muB": 0.0, "change_in_the_work_function_eV": -0.27, "atoms_around_the_adatom_A": "Al 0.00 0.00 0.00; Mo 0.91 1.29 -2.01; Mo -0.91 -1.29 -2.01; Mo -1.73 1.23 -1.90; Mo 1.73 -1.23 -1.90; Mo 0.00 0.00 -4.20; Mo -0.03 3.75 -1.98; Mo -3.54 -1.23 -1.98; Mo 0.02 -3.75 -1.98; Mo 3.55 1.23 -1.98"}, "saddle of the hop": {"energy_over_the_lowest_site_eV": 0.491, "place": "a short bridge", "nearest_neighbours_A": "2 Mo at 2.54", "height_over_the_clean_slab's_outermost_atom_A": 2.08, "most_displaced_atom_of_the_slab": "Mo, by 0.10 Å", "adatom's_Bader_charge_e": 0.62, "adatom's_Hirshfeld_moment_muB": 0.0, "change_in_the_work_function_eV": -0.3, "adatom's_rough_share_of_the_motion_along_the_path": 0.96, "atoms_around_the_adatom_A": "Al 0.00 0.00 0.00; Mo 0.44 -1.34 -2.12; Mo -0.44 1.34 -2.12; Mo 2.17 1.21 -2.02; Mo -2.17 -1.21 -2.02; Mo 3.07 -1.25 -2.05; Mo -3.07 1.25 -2.05"}}, "clean_surface": {"work_function_eV": {"r²SCAN+rVV10": 4.89, "PBEsol": 4.84, "RPBE": 4.56}, "top_layer's_d_band_centre_from_the_Fermi_level_eV": {"r²SCAN+rVV10": {"Mo": -0.26}}}, "free_atom": {"moment_muB": {"r²SCAN+rVV10": 1.0, "PBEsol": 1.0, "RPBE": 1.0}}, "run_times": ["r²SCAN+rVV10 relaxation of a bulk metal in the DFT code (1 atoms): 9 s on 8 vCPUs (AMD EPYC).", "r²SCAN+rVV10 relaxation of a clean slab (64 atoms): 352 s on 16 vCPUs (AMD EPYC).", "search for sites and paths on the learned potential PET-MAD-S v1.6.0 (65 atoms): 225 s on 8 vCPUs (AMD EPYC).", "r²SCAN+rVV10 single points that steer the search in the DFT code, 2 runs (65 atoms): 12 to 16 s each on one H100.", "search for sites and paths on the learned potential PET-OMat-S v1.0.0, corrected to the DFT points so far, 2 runs (65 atoms): 74 to 147 s each on 8 vCPUs (Intel Xeon).", "r²SCAN+rVV10 points that settle a minimum, and its search for lower states, in the DFT code (65 atoms): 37 s on one H100.", "r²SCAN+rVV10 points that settle a saddle, and its search for lower states, in the DFT code (65 atoms): 42 s on one H100.", "r²SCAN+rVV10 single point of a clean slab, with the search for lower states, in the DFT code (64 atoms): 392 s on 16 vCPUs (AMD EPYC).", "r²SCAN+rVV10 states of a free atom in the DFT code (1 atoms): 222 s on 8 vCPUs (AMD EPYC).", "r²SCAN+rVV10 single points for the adatom's vibrations in the DFT code, 2 runs (65 atoms): 20 to 35 s each on one H100.", "PBEsol relaxation of a bulk metal in the DFT code (1 atoms): 7 s on 8 vCPUs (AMD EPYC).", "PBEsol relaxation of a clean slab, 2 runs (64 atoms): 20 to 343 s each on 16 vCPUs (AMD EPYC).", "PBEsol single point of a clean slab, with the search for lower states, in the DFT code (64 atoms): 270 s on 16 vCPUs (AMD EPYC).", "PBEsol states of a free atom in the DFT code (1 atoms): 65 s on 8 vCPUs (AMD EPYC).", "PBEsol points that settle a minimum, and its search for lower states, in the DFT code (65 atoms): 23 s on one H100.", "PBEsol points that settle a saddle, and its search for lower states, in the DFT code (65 atoms): 27 s on one H100.", "RPBE relaxation of a bulk metal in the DFT code (1 atoms): 7 s on 8 vCPUs (AMD EPYC).", "RPBE relaxation of a clean slab, 2 runs (64 atoms): 24 to 250 s each on 16 vCPUs (AMD EPYC).", "RPBE single point of a clean slab, with the search for lower states, in the DFT code (64 atoms): 292 s on 16 vCPUs (AMD EPYC).", "RPBE states of a free atom in the DFT code (1 atoms): 41 s on 8 vCPUs (AMD EPYC).", "RPBE points that settle a minimum, and its search for lower states, in the DFT code (65 atoms): 24 s on one H100.", "RPBE points that settle a saddle, and its search for lower states, in the DFT code (65 atoms): 49 s on one H100."]}